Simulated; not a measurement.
{"formula": "PdPtZn", "space_group": "Cmcm", "property": "Bader charges", "method": {"name": "r²SCAN, with Bader's analysis of the density", "program": "our DFT code", "known_error": "In our tests on over 100 crystals, our DFT code's and VASP's mean charges of an element differed by 0.01 e in the median, and by about 0.3 e at most, in perchlorates, where our DFT code's match a calculation with all the electrons."}, "notes": ["A Bader charge is not an oxidation state: in a salt it's usually smaller, and in an alloy it also counts how the atoms share the space.", "Our own script averages the atoms' charges, and gives any maximum of the density on a bond between two like atoms of a non-metal or metalloid to those atoms.", "Electrons between the atoms, as in an electride, count as an atom's unless the density has a maximum there.", "The values leave out spin–orbit coupling."], "structure": {"cell": {"a": 4.016, "b": 10.692, "c": 4.011}, "sites": [["Pd", "4c", 0, 0.0932, 0.25], ["Pt", "4c", 0, 0.4067, 0.25], ["Zn", "4c", 0, 0.7505, 0.25]], "relaxed_in": "r²SCAN", "starting_structure": "a calculated one from the Alexandria database"}, "values": {"mean_charges_e": {"Pd": -0.11, "Pt": -0.5, "Zn": 0.61}, "mean_basin_volumes_Å3": {"Pd": 15.1, "Pt": 17.8, "Zn": 10.2}}, "ground_state": {"method": "r²SCAN", "program": "our DFT code", "energy_above_hull_meV_per_atom": 7, "magnetic_order": "none"}, "run_times": {"this_property": ["Our DFT code, r²SCAN single point with Bader charges (6 atoms, 972 k-points): 40 s on 4 vCPUs (Intel Xeon)."]}}